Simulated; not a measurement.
{"formula": "C12H36I4O6S6Zn", "space_group": "R-3", "property": "orbital make-up of the electronic states", "method": {"name": "r²SCAN+rVV10, with Löwdin's projections of the states", "program": "our DFT code", "known_error": "In our tests on 61 crystals, our DFT code and VASP agreed within 0.05 eV on a centre and 1 point on a share nine times in ten, but another choice of orbitals often changes a share by 10 to 60% of itself, and typically moves a centre by 0.1 eV, or by 0.3 for an early metal's d and 0.7 for a metal's p."}, "notes": ["Our DFT code projects the states on free atoms' orbitals, made orthogonal by Löwdin's method, and our own script averages over energy, so counts and shares are approximate.", "A shell's centre is the mean energy of the middle 80% of its filled states, over all its element's atoms, and its marks are the means around their 10% and 90% points. Its count includes its share of the bonds, so a formally empty shell has one too.", "What a shell has below the lowest energy that is counted, as in the 2s bands of N, O and F, is left out, so its count can be short.", "In our tests against measurement (in arXiv:1505.05245 and arXiv:2007.11150), r²SCAN put the d states of Zn and Cd 1.6 to 3.2 eV too high.", "Energies are from the valence-band top, and states are counted down to −12 eV, or −17 for Zn 3d. A shell may have gaps between its marks, so its centre is a mean and needn't be a level. Weight in a distant band can pull a mark far out, and the centre too.", "The shares of the highest filled and the lowest empty state are means over any states that are degenerate with them. Those within 0.3 eV can differ, since a flatter band nearby can outweigh that state.", "The rest of the states lies in shells that aren't named, such as most elements' outer s, or in no orbital, as between the atoms. Most metals' empty p shells aren't projected on, so their neighbours' counts and shares take in part of that weight.", "These states are calculated without spin–orbit coupling, which would split I 5p.", "The remaining notes are on the crystal's structure and ground state.", "In a crystal of molecules, the gap in r²SCAN+rVV10 was typically 35 to 45% narrower than by G₀W₀ in our tests.", "With spin–orbit coupling a gap in r²SCAN+rVV10 is usually too narrow, so it needn't be nearer the real one than the gap without."], "structure": {"cell": {"a": 11.649, "c": 19.026}, "sites": [["Zn", "3a", 0, 0, 0], ["H", "18f", 0.0008, 0.3732, 0.2961], ["H", "18f", 0.0158, 0.7353, 0.1685], ["H", "18f", 0.0116, 0.7607, 0.651], ["H", "18f", 0.0136, 0.2486, 0.1949], ["H", "18f", 0.062, 0.613, 0.1898], ["H", "18f", 0.0501, 0.79, 0.3047], ["C", "18f", 0.0112, 0.6585, 0.9859], ["C", "18f", 0.0155, 0.3132, 0.1528], ["O", "18f", 0.0592, 0.1713, 0.0606], ["S", "18f", 0.044, 0.7874, 0.9244], ["I", "6c", 0, 0, 0.2505], ["I", "6c", 0, 0, 0.4234]], "relaxed_in": "r²SCAN+rVV10", "starting_structure": "a measured one from the Crystallography Open Database"}, "values": {"filled_shells": {"Zn 3d": {"electrons_per_atom": 10.0, "centre_eV": -4.55, "lower_mark_eV": -5.9, "upper_mark_eV": -2.7}, "H 1s": {"electrons_per_atom": 0.6, "centre_eV": -5.73, "lower_mark_eV": -9.1, "upper_mark_eV": -3.9}, "C 2p": {"electrons_per_atom": 3.4, "centre_eV": -5.6, "lower_mark_eV": -7.5, "upper_mark_eV": -3.2}, "O 2p": {"electrons_per_atom": 4.9, "centre_eV": -3.63, "lower_mark_eV": -7.3, "upper_mark_eV": -0.9}, "S 3p": {"electrons_per_atom": 2.7, "centre_eV": -4.95, "lower_mark_eV": -7.1, "upper_mark_eV": -1.0}, "I 5p": {"electrons_per_atom": 5.3, "centre_eV": -1.08, "lower_mark_eV": -3.0, "upper_mark_eV": -0.2}}, "shares_within_0.3_eV_of_the_valence_band_top_percent": {"I 5p": 94, "O 2p": 2, "C 2p": 1, "the rest": 3}, "shares_within_0.3_eV_of_the_conduction_band_bottom_percent": {"I 5p": 96, "the rest": 3}, "shares_of_the_highest_filled_state_percent": {"I 5p": 93, "O 2p": 2, "C 2p": 1, "the rest": 3}, "shares_of_the_lowest_empty_state_percent": {"I 5p": 95, "the rest": 3}}, "ground_state": {"method": "r²SCAN+rVV10", "program": "our DFT code", "energy_above_hull_meV_per_atom": 123, "magnetic_order": "none"}, "notes_on_the_results": {"notes": ["The remaining notes are on the crystal's structure and ground state.", "Its volume ends 7% smaller than in the measured structure from which it began. The calculation leaves out thermal and zero-point expansion."]}, "run_times": {"this_property": ["Our DFT code, r²SCAN+rVV10 single point with density of states (65 atoms, 3×3×3 k-mesh, 7×7×7 k-mesh for the density of states): 2.0 min on 16 vCPUs (Intel Xeon)."]}}